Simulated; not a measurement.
{"formula": "CsCuS", "space_group": "Cmcm", "property": "refractive index and optical absorption", "method": {"name": "r²SCAN+rVV10 by independent particles, moved to HSE06's gap, without excitons, local fields, phonons or spin–orbit coupling", "program": "dft", "known_error": "In our tests on 54 crystals with direct gaps over 1.2 eV, it missed the refractive index measured below the gap by 3% on average, while Abbe numbers were about a quarter too high, and absorption near the edge was often only half the measured."}, "notes": ["The onsets share the error of HSE06's gap. In our tests on 80 compounds of Cu or Ag, HSE06 missed the measured gap by 0.35 eV on average, and was usually too narrow.", "The remaining notes are on the crystal's structure and ground state.", "r²SCAN+rVV10 puts Cu's and Ag's filled d levels too high, so such a compound's gap is typically 0.6 to 1.1 eV too narrow, and can close."], "caution": "The crystal's structure or ground state is in some doubt; see the notes after the results.", "values": {"refractive_index_at_long_wavelengths": 2.01, "electronic_permittivity": 4.03, "refractive_index_at_589_nm": 2.16, "refractive_index_at_589_nm_by_polarisation": {"along a": 1.88, "along b": 2.09, "along c": 2.46}, "birefringence_at_long_wavelengths": 0.358, "birefringence_at_589_nm": 0.587, "abbe_number": null, "onset_of_direct_absorption_at_1_per_μm_eV": 2.62, "onset_above_band_gap_eV": 0.0, "onset_of_direct_absorption_at_10_per_μm_eV": 2.93, "direct_absorption_at_589_nm_per_μm": 0, "efficiency_of_an_ideal_solar_cell_0.5_μm_thick_by_direct_absorption_percent": 10.0}, "structure": {"cell": {"a": 5.242, "b": 14.818, "c": 5.039}, "sites": [["Cs", "4c", 0, 0.3519, 0.25], ["Cu", "4a", 0, 0, 0], ["S", "4c", 0, 0.117, 0.25]], "relaxed_in": "r²SCAN+rVV10", "starting_structure": "a calculated one from the Alexandria database"}, "ground_state": {"method": "r²SCAN+rVV10", "program": "dft", "energy_above_hull_meV_per_atom": 0, "magnetic_order": "none"}, "notes_on_the_results": {"notes": ["Every transition is moved up by 0.94 eV, which makes the least direct gap 2.62 eV, as in HSE06. That is also its band gap.", "The transition across r²SCAN+rVV10's least direct gap, at Γ, is allowed: its Kane energy 2|p|²/m is 2.58 eV, as a mean over polarisations (0.00 along a, 0.00 along b and 7.8 along c).", "Some polarisation reaches 1 per μm at 2.62 eV, and at 3.91 eV all of them do, a spread of 1.29 eV. By axis, it is first reached at 3.85 eV along a, 3.91 eV along b and 2.62 eV along c.", "Up to 10 eV, the mean ε₂, smoothed by 0.1 eV, has 5 peaks, of which the lowest in energy and the most prominent are 3.0 at 3.4 eV, 2.2 at 4.3 eV, 4.9 at 5.5 eV and 3.8 at 7.4 eV.", "The mean index rises by 0.2197 from 656 to 486 nm, for an Abbe number of 5.3, which doesn't count, since the crystal absorbs at or near those wavelengths.", "Sunlight (AM1.5G) offers 4.8 mA/cm² above the band gap of 2.62 eV, of which a film 500 nm thick on a mirror, with no reflection at its front, absorbs 4.7. With only the radiative loss of a perfect absorber with that gap, a film's efficiency would be 10.0%.", "The remaining notes are on the crystal's structure and ground state.", "Only estimates put some other structures of this formula higher, so one may still be lower. They rest partly on a stored DFT result in the DFT code's r²SCAN, shifted by a fit to the scale of the DFT code's r²SCAN+rVV10, and partly on structures that a learned potential relaxed, and DFT didn't."]}, "run_times": {"this_property": ["HSE06 single point with band energies (6 atoms, 75 k-points, bands at 2 k-points): 10 s on 16 vCPUs (AMD EPYC).", "r²SCAN+rVV10 single point with independent-particle optics (6 atoms, 120 k-points, 60-point k-mesh for the optics, 69 bands, k·p interpolation between the k-points): 37 s on 4 vCPUs (Intel Xeon).", "r²SCAN+rVV10 single point with independent-particle optics (6 atoms, 120 k-points, 1 k-point for the optics, 13 empty bands): 22 s on 4 vCPUs (Intel Xeon).", "Together these used 6.6 vCPU-minutes."]}}